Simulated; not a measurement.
{"step": "SiH3SiH* → SiH3* + SiH*", "face": "Ti₅Si₃(0001)", "about": "Part of a network of reactions for the thermal atomic layer deposition of Ti5Si3 on itself. The slab was cut from the crystal at rev-vdW-DF2's lattice (a = 7.444, c = 5.105 Å), and is 7.7 Å thick, with its lowest 53% of atoms held and Si and Ti outermost. In rev-vdW-DF2 it had the lowest surface energy of 13 endings of 3 low-index faces that aren't polar, each in its smallest cell, at chemical potentials midway between those of the film's equilibria with its two neighbouring solids. It's a magnet in rev-vdW-DF2, with up to 0.3 μB on an atom, and the learned potentials that proposed its structures take no spin. In rev-vdW-DF2's tests of this slab with Cl, CO and an adatom, a finer k-mesh than the energies' moved an energy of adsorption by up to 0.005 eV (0.2%), and more held layers by 0.08 eV (3.8%), where the percentages are of those energies' mean size. The moments lie in the slab's held underside, and the calculated crystal has none. They vary by a few μB a cell with the method and the k-mesh, at little cost in energy. r²SCAN+rVV10 would make the clean slab a stronger magnet, and 10 meV an atom lower than without spin, but that state isn't used.", "method": "Plane-wave PAW DFT in our DFT code. rev-vdW-DF2 made the structures and vibrations, from starts that learned potentials proposed, and r²SCAN+rVV10, optB88-vdW and RPBE are single points on those structures. optB88-vdW is close kin to rev-vdW-DF2, so their agreement shows little, and RPBE has no dispersion, so it binds large fragments too weakly. A star marks what is adsorbed. Each fragment is alone in its cell on a clean face, where a film that grows is crowded and rough. Energies are electronic, with no zero-point energy unless they say so. The slab is Ti54Si36, with its lowest 48 atoms held, in a cell of 1.44 nm² by 25 Å, with a dipole correction. Its k-mesh is 2×2 shifted for structures and 3×3 shifted for energies, which are extrapolated from a Gaussian smearing of 0.2 eV. Each energy had a search for lower electronic states. rev-vdW-DF2's also tested for a magnet, and the other methods have spin only where it found one. Wavenumbers are with the slab held still, so by the reduced mass the stretch of a bond to one of its atoms is too low, by up to about half where that atom is much the lighter. Reactants and products are each at their lowest found, and apart, from runs that aren't among those timed here. Atoms count as bonded within 1.22 times the sum of their covalent radii plus 0.1 Å, and hollows of different stacking aren't told apart.", "search": "The learned potential PET-MAD began 18 scans and 40 guesses with the bonds half made, and refined the lowest, which it also tried at 24 other places. Another learned potential climbed from 32 copies of the lowest tops. DFT tried 2 of the lowest paths, and a lower one may exist. Moves between sites and conformers are taken to be faster than the step. One calculator jumped between all these structures, which is the likely cause of any warning on its trajectory's energy.", "known_errors": ["Against 15 barriers of small molecules on Ru, Rh, Ir and NiAl, derived from measurements (three are those of functionals that match molecular beams, one of them RPBE), the mean absolute error was 0.41 eV (46% of the mean size) in rev-vdW-DF2, 0.50 (55%) in r²SCAN+rVV10, 0.35 (39%) in optB88-vdW and 0.16 (18%) in RPBE. On average rev-vdW-DF2 put the 7 from the gas 0.56 eV (77%) too low, the 5 splittings on the surface 0.29 eV (31%) too low and the 3 recombinations 0.28 eV (22%) too high. In rev-vdW-DF2, 29 differences between them of over 0.2 eV (0.87 on average) were 58% off, and 86% had the right sign. So rev-vdW-DF2 missed our pass mark (0.2 eV and 25%, with differences under 50% off and 85% right in sign). RPBE met it. Trends between faces are barely tested. No measured case had a halogen, a precursor or a large ligand, or was on Mo or a silicide.", "A random 162 steps were searched again on PET-MAD alone, about three times as hard and from another seed. In rev-vdW-DF2 its top was over 0.1 eV lower (about 14% of a typical barrier) in 24, and that much higher in 11. Only 10 of the lower ones were converged saddles that lead to the products, and those were at most 0.5 eV lower.", "As a test of the program alone, VASP made r²SCAN+rVV10 single points on the same structures for 1099 steps of smaller fragments without spin. Its barriers differed from our DFT code's by a mean 0.004 eV (0.6% of their mean size), and by at most 0.03."], "outcome": "The top is a saddle that was converged on DFT's forces, with a negative curvature along its mode. DFT relaxations from its two sides gave the structures before and after it. Those could stop at 0.05 eV/Å, so either may be a shelf and no true minimum.", "top_above_the_reactants_eV": {"rev-vdW-DF2": 0.23, "r²SCAN+rVV10": 0.33, "optB88-vdW": 0.32, "RPBE": 0.44, "range": "0.21 eV, 64% of their mean size (0.10 eV without RPBE)"}, "reaction_energy_eV": {"rev-vdW-DF2": -1.13, "r²SCAN+rVV10": -1.14, "optB88-vdW": -1.04, "RPBE": -0.89, "range": "0.25 eV, 24% of their mean size (0.10 eV without RPBE)", "signs": "agree"}, "rates": {"about": "By transition-state theory, at kT/h over the highest in free energy of the top and the two sides, with no tunnelling, diffusion or count of equivalent paths. Where two fragments meet, a constant is per site, and is to be multiplied by both coverages. The adsorbate's atoms vibrate harmonically on a rigid slab, with imaginary modes and those under 50 cm⁻¹ raised to that, which understates the entropy of what is loosely bound.", "°C": [200, 300, 400], "forward": {"rev-vdW-DF2_zero_point_change_to_the_top_eV": -0.03, "rev-vdW-DF2_prefactor_over_the_top_at_300_°C_per_s": "1.5e+12", "log10_rate_constant_per_s": {"rev-vdW-DF2": [10.1, 10.5, 10.7], "r²SCAN+rVV10": [8.9, 9.5, 9.9], "optB88-vdW": [9.1, 9.6, 10.0], "RPBE": [7.9, 8.6, 9.2], "range": [2.2, 1.9, 1.5], "range_without_RPBE": [1.2, 1.0, 0.8]}}, "backward": {"rev-vdW-DF2_zero_point_change_to_the_top_eV": -0.01, "rev-vdW-DF2_prefactor_over_the_top_at_300_°C_per_s": "3.6e+12", "log10_rate_constant_per_s": {"rev-vdW-DF2": [-1.8, 0.7, 2.5], "r²SCAN+rVV10": [-3.1, -0.4, 1.6], "optB88-vdW": [-1.9, 0.6, 2.4], "RPBE": [-1.4, 1.0, 2.7], "range": [1.7, 1.4, 1.1], "range_without_RPBE": [1.3, 1.1, 0.9]}}}, "in_rev-vdW-DF2": {"apart": {"SiH3SiH*": "Si to 3 Ti; H to 1 Ti (×2); Si to 1 Ti", "SiH3*": "Si to 3 Ti; H to 1 Ti (×2)", "SiH*": "Si to 1 Si and 3 Ti; H to 1 Ti"}, "along_the_path": {"before": {"eV_against_the_top_on_the_structures_mesh": 0.0, "parting_Si1–Si3_Å": 2.75, "bonded": "Si to 1 Si and 1 Ti; H to 1 Ti (×3); Si to 3 Ti"}, "top": {"eV_against_the_top_on_the_structures_mesh": 0.0, "parting_Si1–Si3_Å": 2.9, "bonded": "Si to 1 Si and 1 Ti; H to 1 Ti (×3); Si to 3 Ti"}, "after": {"eV_against_the_top_on_the_structures_mesh": -0.7, "parting_Si1–Si3_Å": 3.84, "bonded": "Si to 2 Si and 2 Ti; H to 1 Ti (×3); Si to 3 Ti"}}, "at_the_top": {"bonds_to_the_slab_Å": {"Si1–Si(s)": [2.35], "Si1–Ti(s)": [2.75], "H2–Ti(s)": [1.89], "Si3–Ti(s)": [2.53, 2.57, 2.74], "H5–Ti(s)": [1.96], "H6–Ti(s)": [1.91]}, "own_bonds_Å": {"Si1–H2": 1.61, "Si1–Si3": 2.9, "Si3–H4": 1.5, "Si3–H5": 1.61, "Si3–H6": 1.61}, "bader_charge_e": -0.92, "bader_charges_e": {"Si1": 0.46, "H2": -0.65, "Si3": 1.19, "H4": -0.63, "H5": -0.65, "H6": -0.64}, "work_function_eV": {"clean": 4.54, "with_it": 4.65}, "d_band_centre_of_the_bonded_atoms_when_clean_eV": 0.95, "moment_of_the_cell_μB": {"clean": 2.07, "with_it": 2.31}, "largest_move_of_a_slab_atom_Å": 0.32, "wavenumbers_cm-1": "40i 142 161 238 281 295 417 503 533 579 645 1124 1178 1263 1495 1526 1537 2118", "structure_Å": "Si1 0.00 0.00 1.88; H2 1.23 -0.98 1.53; Si3 -0.85 -2.77 1.73; H4 -0.45 -2.63 3.17; H5 -2.31 -2.09 1.83; H6 -0.97 -4.38 1.72; Ti(s) 0.78 -1.66 -0.17; Si(s) -0.78 0.45 -0.29; Ti(s) -0.71 -4.42 -0.18; Ti(s) -2.29 -1.62 -0.07"}}, "doubts": ["Some of these results are doubtful; see the notes after them."], "notes_on_the_results": {"doubts": ["SiH3SiH* has no spin in r²SCAN+rVV10, which would make the slab a stronger magnet. Its energy includes rev-vdW-DF2's change with spin less the clean slab's, of -0.01 eV.", "SiH3SiH* had the program's warning on its electronic state: unconfirmed state.", "SiH3* has no spin in r²SCAN+rVV10, which would make the slab a stronger magnet. Its energy includes rev-vdW-DF2's change with spin less the clean slab's, of -0.02 eV.", "SiH3* had the program's warning on its electronic state: unconfirmed state.", "SiH* has no spin in r²SCAN+rVV10, which would make the slab a stronger magnet. Its energy includes rev-vdW-DF2's change with spin less the clean slab's, of -0.01 eV.", "SiH* had the program's warning on its electronic state: unconfirmed state.", "The top has no spin in r²SCAN+rVV10, which would make the slab a stronger magnet. Its energy includes rev-vdW-DF2's change with spin less the clean slab's, of -0.01 eV.", "The top had the program's warning on its electronic state: unconfirmed state."]}, "run_times": ["a search for a fragment's poses with the learned potential PET-MAD (96 atoms): 351 s on 16 vCPUs (Intel Xeon).", "a search for a step's saddles with the learned potential PET-MAD (96 atoms): 1,027 s on 16 vCPUs (Intel Xeon).", "rev-vdW-DF2 search for a saddle and its ends in our DFT code, with the learned potential PET-MAD choosing the steps, 2 runs (96 atoms): 3,049 to 3,170 s each on 16 vCPUs (AMD EPYC, Intel Xeon).", "rev-vdW-DF2 relaxation of a slab in our DFT code (90 atoms): 360 s on 16 vCPUs (AMD EPYC).", "rev-vdW-DF2 single point on a slab in our DFT code, with a search for lower electronic states, 5 runs (90 to 96 atoms): 38 to 9,352 s each on 16 vCPUs (AMD EPYC, Intel Xeon).", "r²SCAN+rVV10 single point on a slab in our DFT code, with a search for lower electronic states, 2 runs (90 to 96 atoms): 164 to 334 s each on 16 vCPUs (AMD EPYC, Intel Xeon).", "optB88-vdW single point on a slab in our DFT code, with a search for lower electronic states, 2 runs (90 to 96 atoms): 889 to 1,368 s each on 16 vCPUs (AMD EPYC).", "RPBE single point on a slab in our DFT code, with a search for lower electronic states, 2 runs (90 to 96 atoms): 1,172 to 1,175 s each on 16 vCPUs (AMD EPYC, Intel Xeon).", "searches for saddles and their ends with a learned potential, and not DFT (96 atoms): 33 s on one shared H100.", "rev-vdW-DF2 force constants of an adsorbate by finite differences in our DFT code (96 atoms): 2,189 s on 16 vCPUs (Intel Xeon)."]}